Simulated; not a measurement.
{"formula": "In3Te2Se", "space_group": "I4/mmm", "property": "phonon spectrum", "method": {"name": "harmonic phonons by finite displacements in r²SCAN+rVV10", "program": "The DFT code for the forces and phonopy 4.13 for the interpolation, with our own scripts for the force constants and sums", "known_error": "In our tests on crystals that r²SCAN makes metals without moments, the entropy at 298 K was typically 2% from the measured one and at worst 13% too low (13 crystals), the highest optical frequency at Γ, without any longitudinal shift, typically 4% and at worst 14% (14), and the zone's boundary wasn't tested."}, "notes": ["The force constants are from frozen waves at 4 distinct wavevectors, on a superlattice that is at least 8 Å across. The softest waves were calculated again with more k-points.", "The electrons are smeared by 0.15 eV, which weakens any anomaly that comes from the Fermi surface.", "On a superlattice under 10 Å across the displacements may be off by 5% or more, since it has few of the long waves on which they rest.", "The sums over the modes are given whether or not the crystal survives to each temperature, and leave out anharmonicity, thermal expansion and the electrons' part.", "The k-points can move a metal's low modes far: in our tests a denser mesh raised one by half in one metal, and made a large imaginary one real in another.", "An instability that the Fermi surface causes between the calculated wavevectors could be missed, as could a weak one to a uniform strain.", "The Debye temperature is that of a Debye spectrum with the same mean frequency, and can lie far from the usual one, which rests on the sound waves.", "The dispersion's lines are in the reciprocal axes of the conventional cell, and run from Γ up to the wave that doubles the primitive cell. A point with * is interpolated, which is least sure for the lowest branches, and can make a real mode imaginary. On a superlattice under 10 Å across, a low mode with * can be off by half or more, as one was in our test of HfVGe.", "Wavevectors q are in the reciprocal axes of the conventional cell.", "The values leave out spin–orbit coupling."], "values": {"has_imaginary_modes": false, "highest_frequency_cm-1": 136, "optical_frequencies_at_gamma_cm-1": [35, 35, 39, 39, 67, 68, 68, 81, 106, 111, 111, 112, 116, 116, 131], "frequencies_at_zone_boundary_cm-1": {"q = (0, 0, 1)": [24, 24, 27, 27, 36, 36, 50, 62, 64, 64, 69, 86, 108, 108, 115, 115, 126, 131], "q = (1/2, 1/2, 0)": [39, 41, 45, 48, 52, 53, 54, 69, 76, 86, 91, 92, 114, 121, 128, 128, 134, 136], "q = (1/2, 0, 1/2)": [47, 50, 53, 54, 70, 92, 93, 95, 97, 98, 98, 101, 102, 105, 111, 118, 123, 136]}, "dispersion_cm-1": {"(ζ, 0, 0)": {"ζ = 0": [0, 0, 0, 35, 35, 39, 39, 67, 68, 68, 81, 106, 111, 111, 112, 116, 116, 131], "ζ = 1/4*": [27, 43, 55, 56, 59, 67, 68, 70, 74, 84, 92, 103, 108, 111, 113, 118, 121, 130], "ζ = 1/2*": [45, 49, 53, 61, 66, 92, 93, 95, 97, 97, 98, 101, 102, 105, 110, 117, 123, 136], "ζ = 3/4*": [43, 46, 49, 53, 61, 61, 64, 71, 74, 83, 88, 95, 109, 111, 112, 118, 124, 129], "ζ = 1": [24, 24, 27, 27, 36, 36, 50, 62, 64, 64, 69, 86, 108, 108, 115, 115, 126, 131]}, "(ζ, ζ, 0)": {"ζ = 0": [0, 0, 0, 35, 35, 39, 39, 67, 68, 68, 81, 106, 111, 111, 112, 116, 116, 131], "ζ = 1/8*": [19, 28, 40, 50, 50, 55, 65, 68, 71, 74, 86, 104, 107, 109, 117, 117, 121, 129], "ζ = 1/4*": [32, 44, 47, 63, 63, 66, 72, 84, 85, 92, 96, 99, 103, 104, 117, 125, 126, 129], "ζ = 3/8*": [37, 46, 47, 59, 60, 61, 69, 75, 76, 87, 90, 98, 111, 121, 125, 127, 128, 133], "ζ = 1/2": [39, 41, 45, 48, 52, 53, 54, 69, 76, 86, 91, 92, 114, 121, 128, 128, 134, 136]}, "(0, 0, ζ)": {"ζ = 0": [0, 0, 0, 35, 35, 39, 39, 67, 68, 68, 81, 106, 111, 111, 112, 116, 116, 131], "ζ = 1/4*": [7, 7, 16, 35, 35, 38, 38, 65, 67, 67, 81, 101, 111, 111, 116, 116, 116, 131], "ζ = 1/2*": [13, 13, 32, 33, 33, 37, 37, 60, 66, 66, 83, 92, 110, 110, 116, 116, 121, 131], "ζ = 3/4*": [19, 19, 30, 30, 36, 36, 46, 56, 65, 65, 80, 85, 108, 108, 115, 115, 124, 131], "ζ = 1": [24, 24, 27, 27, 36, 36, 50, 62, 64, 64, 69, 86, 108, 108, 115, 115, 126, 131]}}, "density_of_states": {"bin_width_cm-1": 10, "percent_of_modes": [0, 0, 1, 3, 10, 11, 12, 6, 8, 13, 9, 10, 12, 4]}, "mean_frequency_cm-1": 85, "mean_frequency_by_element_cm-1": {"In": 81, "Te": 89, "Se": 90}, "debye_temperature_of_the_mean_frequency_K": 164, "widest_gap_cm-1": 0, "zero_point_energy_meV_per_atom": 15.9, "vibrational_free_energy_meV_per_atom": {"50 K": 14, "100 K": 5, "200 K": -28, "298 K": -73, "600 K": -256, "1000 K": -560}, "vibrational_entropy_J_per_K_mol_atoms": {"50 K": 10.0, "100 K": 23.2, "200 K": 39.3, "298 K": 49.0, "600 K": 66.3, "1000 K": 79.0}, "isochoric_heat_capacity_J_per_K_mol_atoms": {"50 K": 15.5, "100 K": 21.8, "200 K": 24.1, "298 K": 24.6, "600 K": 24.8, "1000 K": 24.9}, "isochoric_specific_heat_at_298_K_J_per_g_K": 0.217, "mean_on_site_force_constant_N_per_m": {"In": 51, "Te": 66, "Se": 41}, "rms_displacement_along_one_axis_at_298_K_Å": {"In": 0.128, "Te": 0.107, "Se": 0.127}, "rms_displacement_along_one_axis_at_0_K_Å": {"In": 0.046, "Te": 0.041, "Se": 0.051}, "rms_displacement_by_axis_at_298_K_Å": {"In": {"c": 0.134, "perpendicular to c": 0.124}, "Te": {"c": 0.12, "perpendicular to c": 0.1}, "Se": {"c": 0.113, "perpendicular to c": 0.134}}}, "structure": {"cell": {"a": 4.292, "c": 18.31}, "sites": [["In", "2a", 0, 0, 0], ["In", "4e", 0, 0, 0.3425], ["Te", "4e", 0, 0, 0.1672], ["Se", "2b", 0, 0, 0.5]], "relaxed_in": "r²SCAN+rVV10", "starting_structure": "a calculated one from the Alexandria database"}, "ground_state": {"method": "r²SCAN+rVV10", "program": "dft", "energy_above_hull_meV_per_atom": 76, "magnetic_order": "none"}, "notes_on_the_results": {"notes": ["The zone's boundary is listed only where a wave doubles the cell. The softest mode there has 68% of its kinetic energy on In, 17% on Te and 14% on Se, and moves the atoms mostly perpendicular to c. In moves furthest.", "The spectrum has no gap wider than 6 cm⁻¹.", "The remaining notes are on the crystal's structure and ground state.", "The crystal's relaxation began in space group Cmcm with 12 atoms in the primitive cell, and ended within 0.03 Å of the higher symmetry of space group I4/mmm."]}, "run_times": {"this_property": ["r²SCAN+rVV10 single point, 2 runs (6 atoms): 14 s (512 k-points) and 22 s (1,152 k-points) on 4 vCPUs (AMD EPYC).", "r²SCAN+rVV10 single point, 26 runs: from 16 s (6 atoms, 512 k-points) to 85 s (12 atoms, 576 k-points) on 16 vCPUs (AMD EPYC), summing to 16 min.", "phonopy, phonon spectrum and thermal properties from given force constants (6 atoms): 1 s on 4 vCPUs (Intel Xeon).", "phonopy, phonon density of states from given force constants (6 atoms): 1 s on 4 vCPUs (Intel Xeon).", "phonopy, phonon dispersion from given force constants (6 atoms): 1 s on 4 vCPUs (Intel Xeon).", "Together these used 4.2 vCPU-hours."]}}